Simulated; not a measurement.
{"formula": "AgMg2InS4", "space_group": "I-42m", "property": "surface energy and band edges", "of": {"face": "(0 0 1)", "terminations": ["2 S, with 2 Mg at 1.35 Å beneath it as cut", "AgIn, with 2 S at 1.46 Å beneath it as cut"]}, "method": {"name": "r²SCAN on a slab", "program": "dft"}, "notes": ["Those differ slightly, which adds to the error of any difference between the runs, and can by itself fail a check.", "The cut breaks 6.0 Ag–S (2.57 Å) and 6.0 In–S (2.47 Å) bonds per nm², for the two new faces together.", "The slab's two sides differ, so its energy and stress are their means, and any pair of numbers is in the order of the terminations.", "The slab is bare and stoichiometric. A learned potential (PET-OMat) chose its cut.", "The remaining notes are on the crystal's structure and ground state.", "r²SCAN puts Cu's and Ag's filled d levels too high, so such a compound's gap is typically 0.6 to 1.1 eV too narrow, and can close."], "caution": "Some of these results are doubtful; see the notes after them.", "values": {"mean_surface_energy_J_per_m2": null, "ionisation_energy_eV": null, "electron_affinity_eV": null}, "structure": {"cell": {"a": 5.797, "c": 11.238}, "sites": [["Ag", "2a", 0, 0, 0], ["Mg", "4d", 0, 0.5, 0.25], ["In", "2b", 0, 0, 0.5], ["S", "8i", 0.2429, 0.2429, 0.3698]], "relaxed_in": "r²SCAN", "starting_structure": "a calculated one from the Alexandria database", "slab": {"atoms": 32, "thickness_A": 22.5, "surface_cell": {"a": 5.8, "b": 5.8, "gamma": 90.0}}}, "ground_state": {"method": "r²SCAN", "program": "dft", "energy_above_hull_meV_per_atom": 15, "magnetic_order": "none"}, "notes_on_the_results": {"notes": ["As cut, the slab has an electric field inside, from a polar cut or from charge that passes between its sides, and it wasn't relaxed. Another termination of this face needn't have one. Such a field tilts a slab's levels, and makes its energy depend on its thickness. So its figures are unreliable, and none is given as a value."], "on_the_method": {"known_error": "None applies, since it gives no value."}}, "run_times": {"this_property": ["The learned potential PET-OMat, first guess at the structure, which DFT may not use (8 atoms): 7 s on 4 vCPUs (AMD EPYC).", "The learned potential PET-OMat, screening and relaxations of candidate slabs, 3 runs (at most 128 atoms): from 48 s (1 face) to 4.1 min (13 faces) on 16 vCPUs, summing to 6.2 min.", "r²SCAN single point, 8 runs: from 15 s (40 atoms, 9 k-points, cell with vacuum) to 66 s (64 atoms, 49 k-points, cell with vacuum) on 16 vCPUs (AMD EPYC), summing to 4.8 min.", "r²SCAN single point, 12 runs: from 7 s (8 atoms, 54 k-points) to 64 s (8 atoms, 1,200 k-points) on 4 vCPUs (AMD EPYC), summing to 5.4 min.", "r²SCAN relaxation in a fixed cell, 6 runs (cell with vacuum): from 11 s (24 atoms, 9 k-points, 4 steps) to 52 s (64 atoms, 6 k-points, 5 steps) on 16 vCPUs (AMD EPYC), summing to 2.7 min.", "r²SCAN single point with band energies, 3 runs (cell with vacuum): from 34 s (32 atoms, 16 k-points, bands at 28 k-points) to 87 s (64 atoms, 8 k-points, bands at 18 k-points) on 16 vCPUs (AMD EPYC), summing to 2.7 min.", "r²SCAN single point with band energies (8 atoms, 75 k-points, bands at 1 k-point): 5 s on 4 vCPUs (AMD EPYC).", "HSE06 single point (8 atoms, 75 k-points): 21 s on 16 vCPUs (Intel Xeon).", "HSE06 single point, 4 runs (cell with vacuum): from 2.2 min (24 atoms, 4 k-points) to 35 min (48 atoms, 3 k-points) on 16 vCPUs (AMD EPYC), summing to 56 min.", "r²SCAN relaxation in a fixed cell, 2 runs (4 k-points, cell with vacuum, 7 steps): 2.6 min (48 atoms) and 4.0 min (64 atoms) on 16 vCPUs (AMD EPYC).", "r²SCAN single point, 2 runs (9 k-points, cell with vacuum): 51 s (64 atoms) and 61 s (48 atoms) on 16 vCPUs (AMD EPYC).", "r²SCAN single point (48 atoms, 4 k-points, cell with vacuum): 58 s on 4 vCPUs (AMD EPYC).", "r²SCAN single point with band energies (64 atoms, 9 k-points, bands at 16 k-points, cell with vacuum): 4.5 min on 16 vCPUs (AMD EPYC).", "Together these used 23 vCPU-hours.", "These runs were for 5 cuts of its faces together."]}}